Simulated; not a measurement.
{"formula": "CrTiO3", "space_group": "P1", "property": "band gap", "method": {"name": "HSE06, without phonons or spin–orbit coupling", "program": "dft", "known_error": "In our tests on 44 magnetic insulators of 3d metals, HSE06 missed the measured gap, mostly an edge of absorption, by 0.7 eV on average, and was usually too wide."}, "notes": ["Whether the gap is direct is judged in the zone of the magnetic cell, which is twice as large as the crystal's primitive cell and folds its bands.", "HSE06 can hold up moments and open a false gap in a compound that is really a metal, as many with one d electron or a mixed valence are.", "The remaining notes are on the crystal's structure and ground state.", "The crystal's structure is within 0.1 Å of space group P-1.", "r²SCAN+U can choose the wrong magnetic order, or give one to a crystal that really has none.", "With a U, an order of the d orbitals can distort a crystal far more than it really does."], "caution": "The crystal's structure or ground state is in some doubt; see the notes after the results.", "structure": {"cell": {"a": 5.044, "b": 5.051, "c": 5.416, "alpha": 63.62, "beta": 63.24, "gamma": 60.21}, "sites": [["Cr", "1a", 0, 0, 0], ["Cr", "1a", 0.3109, 0.3073, 0.0706], ["Ti", "1a", 0.5062, 0.5144, 0.4756], ["Ti", "1a", 0.8122, 0.7907, 0.5949], ["O", "1a", 0.0923, 0.4006, 0.791], ["O", "1a", 0.2106, 0.92, 0.2779], ["O", "1a", 0.3939, 0.7096, 0.7894], ["O", "1a", 0.5988, 0.2077, 0.288], ["O", "1a", 0.7102, 0.1048, 0.7897], ["O", "1a", 0.9134, 0.6061, 0.2704]], "relaxed_in": "r²SCAN+U (U = 1 eV on Cr and 1.4 eV on Ti)", "starting_structure": "a calculated one from the Open Quantum Materials Database"}, "values": {"band_gap_eV": 2.09, "gap_type": "indirect", "least_direct_gap_eV": 2.15, "sizes_of_the_largest_moments_within_atomic_spheres_μB": {"Cr": 2.45, "Ti": 0.65}}, "ground_state": {"method": "r²SCAN+U", "program": "dft", "energy_above_hull_meV_per_atom": 23, "band_gap_eV": 1.23, "magnetic_order": "antiferromagnetic"}, "notes_on_the_results": {"notes": ["The remaining notes are on the crystal's structure and ground state.", "The crystal's relaxation began in space group R-3 with 10 atoms in the primitive cell, and didn't keep that symmetry.", "The lowest calculated mixture of competing phases rests on the fitted energy of Cr, with which that metal's compounds are usually off by 0.1 eV for each of its atoms, and seldom by over 0.3. Alloys and other metal-rich compounds of Cr are left out in r²SCAN+U, and one of them might lower the mixture."]}, "run_times": {"this_property": ["HSE06 single point with band energies (20 atoms, 32 k-points, bands at 5 k-points, spin-polarised): 2.2 min on 16 vCPUs (AMD EPYC)."]}}